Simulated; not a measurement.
{"material": "amorphous Ge₃₀P₁₀Te₄₃Se₁₇", "nominal_atomic_percent": {"Ge": 30.0, "P": 10.0, "Se": 17.0, "Te": 43.0}, "how_its_cells_were_made": "A learned potential (a NEP) cooled 6 melts of about 100 atoms (starting temperature 1200 K) at 0.7 K/ps, under 0.3 GPa, and another, PET-MAD, annealed them. VASP, in r²SCAN+rVV10 without spin, then relaxed each glass's atoms and volume at 0 K. The melts were cooled under a load, which was chosen to bring six trial glasses near their measured densities. So fast a quench leaves more disorder than a real glass has, and the composition may really crystallise or unmix.", "cell": "Number 4 of 6. One cell's values scatter about the glass's.", "atoms_in_the_cell": {"Ge": 30, "P": 10, "Se": 17, "Te": 43}, "structure": {"method": "A learned potential's quench, last relaxed in r²SCAN+rVV10 by our DFT code.", "cubic_cell_side_angstrom": 14.561, "positions_angstrom": {"Ge": [[3.04, 6.22, 5.39], [8.49, 10.53, 2.62], [9.46, 10.95, 13.77], [3.18, 2.05, 4.0], [5.7, 5.56, 2.87], [9.93, 6.09, 7.09], [1.14, 0.33, 12.37], [1.87, 12.48, 3.7], [10.68, 0.69, 5.29], [7.27, 7.27, 11.71], [8.34, 4.9, 0.04], [12.49, 7.21, 11.06], [8.78, 10.99, 11.4], [11.3, 1.37, 10.07], [10.13, 6.53, 14.09], [14.16, 9.65, 3.77], [9.33, 4.42, 10.87], [2.77, 3.68, 12.3], [1.57, 9.76, 6.92], [2.76, 8.65, 2.04], [5.6, 9.56, 5.22], [12.85, 12.99, 10.72], [0.16, 3.04, 5.52], [1.4, 11.11, 12.42], [11.17, 4.41, 4.6], [13.91, 0.98, 2.81], [10.72, 2.28, 1.55], [11.62, 9.35, 1.22], [9.05, 13.16, 8.58], [1.44, 7.44, 11.56]], "P": [[3.68, 11.2, 2.81], [5.92, 13.46, 6.94], [7.92, 14.41, 6.87], [8.3, 9.34, 0.57], [5.52, 11.72, 3.95], [9.8, 7.96, 1.38], [7.05, 12.44, 2.51], [4.75, 13.55, 5.04], [6.08, 11.72, 0.62], [3.92, 12.22, 0.84]], "Se": [[0.02, 9.13, 12.52], [9.21, 13.15, 0.19], [9.55, 7.74, 12.11], [11.77, 10.33, 13.6], [12.36, 2.89, 6.09], [9.15, 2.26, 9.66], [0.21, 11.46, 2.32], [8.04, 13.16, 10.73], [7.92, 4.9, 2.41], [1.63, 8.74, 4.63], [0.08, 6.25, 10.09], [9.41, 1.3, 3.2], [11.38, 4.48, 2.22], [11.52, 0.06, 12.02], [0.07, 3.25, 3.15], [5.4, 0.78, 3.9], [12.63, 1.02, 0.79]], "Te": [[2.06, 5.9, 2.83], [12.46, 5.67, 13.39], [1.54, 12.42, 6.34], [8.93, 4.0, 5.85], [5.16, 2.63, 9.09], [4.67, 14.42, 8.95], [2.41, 6.02, 13.52], [8.9, 12.85, 5.22], [3.52, 10.31, 13.78], [2.17, 12.11, 10.18], [13.58, 7.85, 1.98], [1.86, 0.17, 2.29], [0.68, 2.61, 13.47], [5.59, 11.14, 7.61], [7.09, 5.68, 9.55], [3.72, 14.45, 12.13], [14.47, 12.92, 13.59], [3.39, 7.96, 7.79], [8.17, 8.97, 4.67], [5.34, 8.12, 2.32], [12.95, 13.97, 4.57], [11.62, 6.87, 5.24], [9.25, 2.52, 13.93], [12.49, 10.38, 5.69], [6.53, 9.68, 11.1], [13.76, 9.03, 7.78], [10.99, 11.43, 2.71], [8.1, 7.76, 7.99], [6.12, 5.78, 13.53], [3.86, 4.21, 1.56], [9.6, 10.8, 7.59], [4.8, 2.29, 13.23], [13.52, 2.73, 9.72], [6.87, 13.69, 13.84], [5.32, 4.78, 5.32], [0.94, 5.2, 6.66], [2.75, 3.82, 9.64], [0.4, 0.28, 9.83], [3.53, 8.57, 10.51], [11.54, 14.01, 8.31], [1.83, 1.14, 6.28], [11.3, 5.32, 9.25], [10.89, 10.31, 10.07]]}}, "density": {"method": "The volume that VASP's r²SCAN+rVV10 gave after the learned potential's quench.", "known_error": "It was about 4% under the measured density in 32 chalcogenide glasses and films.", "g_per_cm3": 5.01}, "thermal_conductivity": {"method": "Calculated by the harmonic theory of Allen and Feldman, in r²SCAN+rVV10 without spin, by our plane-wave PAW DFT code. That relaxed the cell's atoms again at its volume, to 0.003 eV/Å, and found its force constants by perturbation theory, at 300 eV and Γ. They were interpolated to 4×4×4 wavevectors, with the long-ranged forces of the Born charges. A mode's diffusivity sums its couplings to the others by the heat flux, and we gave that sum's delta function a Gaussian's standard deviation of 0.35 meV, which is four spacings of the lower half of the modes. The modes have Bose–Einstein statistics, and the structure is frozen at every temperature. Anharmonicity, the long free paths of sound waves, any electrons' heat and a film's interfaces are left out.", "known_error": "It usually reads low, and it failed its check on changes. For about 35 chalcogenide glasses and films at room temperature, it gave a median of about 0.75 of the measured value, and 0.6 to 1.15 for eight in ten. Most bulk selenides read about 0.7, as did Ge₂Sb₂Te₅, the best-measured film, while one laboratory's films and two Te-rich glasses mostly read high. It followed the changes among bulk Ge–Ga–Se glasses, but among like tellurides it did worse than assuming none. Other temperatures are unchecked, and many such glasses soften or crystallise below 600 K.", "at_300_k_w_per_m_k": 0.14, "along_x_y_and_z_at_300_k_w_per_m_k": [0.139, 0.153, 0.127], "by_temperature_w_per_m_k": {"100 K": 0.13, "150 K": 0.136, "200 K": 0.138, "250 K": 0.139, "300 K": 0.14, "400 K": 0.141, "500 K": 0.141, "600 K": 0.141}}, "dielectric_response": {"method": "Perturbation theory in r²SCAN+rVV10 by our DFT code, on one shifted k-point, with the ions' part from the harmonic modes at Γ. One soft mode can dominate that part in a cell.", "known_error": "These weren't checked against measurements, and defect levels in a quenched cell's gap can inflate them. In 99 chalcogenide cells the electronic constant was a median 6% above that of a method in VASP, and the static one 9%. In this cell, the program warned that the k-points may be too few for this response.", "electronic_dielectric_constant": 13.2, "static_dielectric_constant": 21.5, "mean_born_charges_e": {"Ge": 2.31, "P": -0.25, "Se": -1.68, "Te": -0.89}}, "run_times": ["r²SCAN+rVV10 relaxation, perturbation theory with a field and Allen–Feldman sums in our DFT code (100 atoms): 1,195 s on 16 vCPUs (AMD EPYC)."]}